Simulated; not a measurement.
{"formula": "CsSiB3O7", "space_group": "Pna2_1", "property": "electronic permittivity and Born charges", "method": {"name": "HSE06 perturbation theory, with the ions held, on the structure from r²SCAN", "program": "dft", "known_error": "In our tests of HSE06 on 19 crystals without moments, the electronic permittivity was typically 2% from the measured one, and at worst 35% too low."}, "notes": ["The indices and the reflectance, at normal incidence, hold well below the gap and above the vibrations, and the polarisability is by Clausius and Mossotti's relation. A single permittivity is a mean over directions, and the single index and the reflectance follow from the mean electronic permittivity. The principal indices are listed lowest first, and the birefringence is their spread.", "Tensors have x along a and y in the plane of a and b, and a Born tensor is that of the atom at its site's listed position, with a row for each direction of the field. An element's sites are numbered in the structure's order.", "The structure's stability wasn't tested in HSE06.", "The remaining notes are on the crystal's structure and ground state.", "The gap in r²SCAN is typically 20 to 30% too narrow, by our tests."], "values": {"electronic_permittivity": 2.36, "refractive_index": 1.54, "principal_refractive_indices": [1.512, 1.537, 1.562], "birefringence": 0.05, "reflectance_below_the_gap": 0.045, "electronic_polarisability_Å3_per_formula_unit": 12.1, "electronic_permittivity_tensor": [[2.29, 0, 0], [0, 2.36, 0], [0, 0, 2.44]], "born_charges_e": [{"site": "Cs", "mean": 1.35, "tensor": [[1.3, -0.05, -0.01], [0, 1.31, 0.02], [0, 0.01, 1.44]]}, {"site": "Si", "mean": 3.28, "tensor": [[3.3, 0.06, -0.08], [-0.52, 3.12, 0.26], [0.11, -0.24, 3.42]]}, {"site": "B1", "mean": 2.46, "tensor": [[2.67, 0.26, 0.05], [0.22, 2.57, -0.12], [0.03, -0.02, 2.13]]}, {"site": "B2", "mean": 2.1, "tensor": [[1.32, -0.59, 0.26], [-0.77, 2.02, -0.32], [0.22, -0.04, 2.96]]}, {"site": "B3", "mean": 2.12, "tensor": [[1.39, -0.74, -0.07], [-0.89, 2.1, 0.28], [-0.23, 0.41, 2.87]]}, {"site": "O1", "mean": -1.55, "tensor": [[-1.2, 0.39, -0.21], [0.47, -1.68, 0.38], [-0.24, 0.35, -1.76]]}, {"site": "O2", "mean": -1.54, "tensor": [[-1.29, 0.53, 0.02], [0.64, -1.9, -0.19], [0.11, -0.3, -1.42]]}, {"site": "O3", "mean": -1.71, "tensor": [[-1.87, -0.64, -0.16], [-0.82, -2.05, 0.04], [-0.15, 0.09, -1.21]]}, {"site": "O4", "mean": -1.65, "tensor": [[-2.47, -0.3, -0.05], [-0.17, -1.33, -0.13], [-0.07, -0.07, -1.14]]}, {"site": "O5", "mean": -1.66, "tensor": [[-1.12, 0.1, -0.39], [0.26, -1.57, 0.64], [-0.45, 0.68, -2.29]]}, {"site": "O6", "mean": -1.49, "tensor": [[-0.86, 0.28, 0.03], [0.36, -1.16, -0.17], [0.06, -0.25, -2.44]]}, {"site": "O7", "mean": -1.71, "tensor": [[-1.17, 0.25, 0.3], [0.41, -1.41, -0.81], [0.35, -0.74, -2.56]]}]}, "structure": {"cell": {"a": 9.286, "b": 10.051, "c": 6.953}, "sites": [["Cs", "4a", 0.0094, 0.181, 0], ["Si", "4a", 0.2347, 0.3874, 0.4859], ["B", "4a", 0.0423, 0.7084, 0.9571], ["B", "4a", 0.1608, 0.5527, 0.1867], ["B", "4a", 0.178, 0.5068, 0.8496], ["O", "4a", 0.0811, 0.6615, 0.151], ["O", "4a", 0.0953, 0.6127, 0.8083], ["O", "4a", 0.1073, 0.8385, 0.9222], ["O", "4a", 0.1133, 0.2777, 0.441], ["O", "4a", 0.2009, 0.5272, 0.3727], ["O", "4a", 0.2073, 0.47, 0.0395], ["O", "4a", 0.2407, 0.4266, 0.7144]], "relaxed_in": "r²SCAN", "starting_structure": "a measured one from the Crystallography Open Database"}, "ground_state": {"method": "r²SCAN", "program": "dft", "energy_above_hull_meV_per_atom": 0, "magnetic_order": "none"}, "run_times": {"this_property": ["HSE06 single point (48 atoms, 8 k-points): 82 s on 16 vCPUs (Intel Xeon).", "HSE06 DFPT permittivity and Born charges with their ground state (48 atoms, 8 k-points, further k-points of its own for the field's response): 2.2 min on 32 vCPUs (Intel Xeon).", "Together these used 94 vCPU-minutes."]}}